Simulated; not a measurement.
{"material": "SrVO₃ on AlP(110)", "family": "metallic compounds on III–V and II–VI semiconductors", "design": {"semiconductor": "AlP", "face": "(110)", "contact": "SrVO3"}, "name": "SrVO₃ on AlP(110)", "semiconductor": "AlP", "semiconductor_face": "(110)", "contact": "SrVO3", "contact_structure": "relaxed from COD 1512117", "contact_space_group": "Pm-3m", "spin": "none, so any magnetic order is left out", "terminating_element": null, "segregated_element": null, "method": "Periodic cells of alternating semiconductor and contact, each with two interfaces and its own orientation of the contact, which takes the strain. The learned potential PET-MAD chose each cell's endings and arrangement. Our DFT code then relaxed all but the semiconductor's middle in r²SCAN (PAW, 480 eV). A barrier joins r²SCAN's Fermi level to the bulk's HSE06 band edges through the electrostatic potential in that middle, with spin–orbit coupling in the valence edge. It and the interface energy are means of the cell's two interfaces. The interface energy is against the bulk semiconductor and the strained contact, whose strain energy is the learned potential's, at the chemical potentials given, which are in the middle of any range that is left free, and against the pure element for any added atoms. That with no reservoir has each cell at the potentials that favour it least, of those that the two crystals allow. A relaxation has settled once its forces are under 0.12 eV/Å and the next step promises under 0.03 eV, or once they are under 0.35 eV/Å and two steps have gained under 0.03 eV.", "check_against_measurements": {"summary": "This method failed its comparison with measurements on such contacts. Against 47 published barriers of cleanly laid contacts on III–V crystals, nearly all pure metals and two on an antimony-covered face, it was 0.30 eV off (root mean square), and 0.19 eV too low on average. The difference between two contacts on one crystal was 0.22 eV off, which is worse than the 0.17 eV of predicting none, though the difference between two semiconductors under one metal did beat that. These compounds, the ordered alloys and interface energies are unchecked. So these values are this method's, and aren't known to be a real contact's.", "properties": {}}, "notes": ["every interface is clean and at 0 K; the search lets the outer 3 to 4 Å of each crystal mix, which for a reactive metal can take up most or all of the contact, as that may be only 11 Å thick", "the search is short and can miss the lowest arrangement, and the barriers have no image lowering or band bending", "the k-mesh is shifted to leave out the zone's centre, so states at a band's very edge aren't sampled; a negative barrier means that the Fermi level lies in the band, and its size is rough", "VASP supplied the band edges' small steps from the k-mesh to the true extrema, and the spin–orbit shift"], "caution": "Some of these results are doubtful; see the notes after them.", "electron_barrier_eV": 1.65, "hole_barrier_eV": 0.61, "hse06_band_gap_eV": 2.26, "interface_energy_J_per_m2": -1.8, "interface_energy_with_no_reservoir_J_per_m2": 3.08, "values_are": "means over the cells", "cells_without_a_result": 0, "barrier_standard_error_eV": 0.35, "barrier_standard_error_is": "from the difference between a cell's two interfaces", "chemical_potentials_against_the_elements_eV": {"Al": -0.75, "P": -0.75, "Sr": -5.05, "V": -5.05, "O": -1.68}, "cells": [{"contact_face": "(110)", "contact_strains_percent": [1.1, 1.1], "area_angstrom2": 42.3, "formula": "Al28O37P25Sr10V10", "electron_barrier_eV": 1.65, "hole_barrier_eV": 0.61, "interface_energy_J_per_m2": -1.8, "rough_electron_barriers_at_the_semiconductors_upper_and_lower_faces_from_the_field_in_its_middle_eV": [2.0, 1.3], "k_mesh": [4, 4, 1], "largest_force_eV_per_angstrom": 0.029, "relaxation_settled": true, "thickest_mixed_layer_angstrom": 0.7, "contact_atoms": 57, "contact_atoms_over_3.6_angstrom_from_the_semiconductors": 34, "structure_from_the_learned_potential": {"lattice_angstrom": [[3.869, 5.472, 0.0], [-3.869, 5.472, 0.0], [-1.32, -2.564, 40.888]], "species": ["O", "O", "O", "O", "O", "V", "V", "Sr", "Sr", "O", "O", "O", "O", "Al", "Al", "O", "O", "P", "P", "Al", "Al", "Al", "Al", "P", "P", "Al", "P", "Al", "P", "Al", "P", "Al", "P", "Al", "P", "Al", "P", "Al", "P", "Al", "P", "Al", "P", "Al", "P", "Al", "P", "Al", "P", "Al", "P", "Al", "P", "P", "P", "Al", "Al", "Al", "P", "Al", "P", "Al", "P", "P", "Al", "P", "O", "Al", "Al", "O", "O", "O", "O", "O", "Sr", "Sr", "O", "V", "V", "O", "O", "O", "O", "O", "V", "V", "O", "O", "Sr", "Sr", "O", "O", "O", "O", "V", "V", "O", "O", "Sr", "Sr", "O", "O", "O", "O", "V", "V", "O", "O", "Sr", "Sr"], "cartesian_positions_angstrom": [[0.639, 1.876, -15.197], [0.697, 4.573, -15.066], [1.079, 7.304, -15.182], [0.868, 10.094, -14.961], [-1.086, 8.502, -14.19], [1.027, 3.192, -13.94], [0.776, 8.519, -13.982], [2.802, 5.951, -13.526], [-1.082, 5.862, -13.397], [-1.417, 3.422, -13.176], [0.752, 1.854, -12.594], [1.345, 4.316, -12.461], [0.604, 7.502, -12.491], [0.926, 3.05, -11.289], [1.724, 8.622, -11.414], [0.576, 9.955, -11.198], [-0.522, 3.972, -10.697], [1.909, 6.724, -9.827], [-1.969, 7.038, -9.683], [-3.754, 5.446, -9.802], [-0.156, 5.422, -9.638], [1.939, 8.107, -7.813], [-1.933, 8.291, -7.702], [0.051, 9.579, -7.804], [-0.053, 4.121, -7.671], [-3.847, 5.458, -5.841], [-1.937, 6.867, -5.802], [-0.015, 5.492, -5.773], [1.942, 6.819, -5.816], [1.935, 2.736, -3.869], [0.0, 9.576, -3.869], [1.935, 8.208, -3.869], [0.0, 4.104, -3.869], [-3.869, 5.472, -1.935], [-1.935, 6.84, -1.935], [0.0, 5.472, -1.935], [1.935, 6.84, -1.935], [1.935, 2.736, 0.0], [0.0, 9.576, 0.0], [-1.935, 2.736, 0.0], [0.0, 4.104, 0.0], [-3.869, 5.472, 1.935], [-1.935, 6.84, 1.935], [0.0, 5.472, 1.935], [1.935, 6.84, 1.935], [-1.935, 8.208, 3.869], [0.0, 9.576, 3.869], [-1.935, 2.736, 3.869], [0.0, 4.104, 3.869], [-3.869, 5.466, 5.831], [-1.945, 6.856, 5.813], [-0.009, 5.489, 5.8], [1.937, 6.846, 5.799], [0.005, 4.133, 7.706], [-0.018, 9.555, 7.747], [1.95, 8.233, 7.747], [-1.964, 8.177, 7.831], [-0.065, 5.61, 9.582], [1.96, 6.844, 9.671], [0.038, 10.93, 9.7], [-1.98, 6.911, 9.797], [-1.872, 2.944, 11.456], [0.049, 4.166, 11.393], [-0.06, 9.455, 11.609], [-2.043, 8.228, 12.365], [2.397, 7.104, 13.436], [-2.233, 6.623, 13.036], [-3.548, 5.535, 13.292], [0.303, 4.986, 13.527], [1.538, 3.773, 13.818], [0.906, 6.643, 13.728], [-0.872, 2.075, 14.878], [-0.061, 10.452, 14.977], [-0.659, 4.905, 15.021], [1.334, 3.296, 16.128], [1.442, 8.907, 16.266], [1.445, 5.923, 16.373], [3.255, 6.06, 16.33], [-0.573, 5.98, 16.46], [-2.337, 6.284, 16.497], [-0.347, 7.555, 17.436], [-0.57, 2.015, 17.57], [-0.464, 10.218, 17.638], [-0.544, 4.747, 17.713], [-0.498, 3.321, 19.029], [-0.494, 8.846, 18.957], [1.434, 8.829, 19.025], [1.438, 3.314, 18.934], [1.432, 6.098, 19.007], [-2.481, 6.097, 19.044], [-0.528, 10.164, 20.326], [-0.475, 4.675, 20.358], [-0.496, 1.946, 20.321], [-0.51, 7.411, 20.275], [3.346, 6.058, 21.669], [-0.486, 6.055, 21.664], [1.429, 6.078, 21.665], [-2.437, 6.058, 21.674], [1.455, 3.322, 21.677], [1.404, 8.807, 21.683], [-0.47, 7.424, 23.066], [-0.539, 1.956, 23.041], [-0.535, 10.159, 23.026], [-0.476, 4.692, 23.029], [-0.535, 8.847, 24.415], [-0.499, 3.33, 24.339], [1.429, 3.229, 24.367], [1.435, 8.899, 24.429], [-2.441, 6.072, 24.216], [1.449, 6.138, 24.298]]}, "structure_relaxed_in_r2scan": {"lattice_angstrom": [[3.869, 5.472, 0.0], [-3.869, 5.472, 0.0], [-1.305, -2.543, 40.873]], "species": ["O", "O", "O", "O", "O", "V", "V", "Sr", "Sr", "O", "O", "O", "O", "Al", "Al", "O", "O", "P", "P", "Al", "Al", "Al", "Al", "P", "P", "Al", "P", "Al", "P", "Al", "P", "Al", "P", "Al", "P", "Al", "P", "Al", "P", "Al", "P", "Al", "P", "Al", "P", "Al", "P", "Al", "P", "Al", "P", "Al", "P", "P", "P", "Al", "Al", "Al", "P", "Al", "P", "Al", "P", "P", "Al", "P", "O", "Al", "Al", "O", "O", "O", "O", "O", "Sr", "Sr", "O", "V", "V", "O", "O", "O", "O", "O", "V", "V", "O", "O", "Sr", "Sr", "O", "O", "O", "O", "V", "V", "O", "O", "Sr", "Sr", "O", "O", "O", "O", "V", "V", "O", "O", "Sr", "Sr"], "cartesian_positions_angstrom": [[0.615, 1.847, -15.195], [0.659, 4.548, -15.049], [1.028, 7.283, -15.173], [0.851, 10.066, -14.93], [-1.121, 8.471, -14.196], [1.013, 3.17, -13.934], [0.746, 8.495, -13.964], [2.793, 5.947, -13.499], [-1.109, 5.818, -13.24], [-1.419, 3.354, -13.181], [0.747, 1.857, -12.58], [1.33, 4.317, -12.454], [0.553, 7.516, -12.467], [0.912, 3.058, -11.274], [1.717, 8.617, -11.414], [0.61, 9.993, -11.256], [-0.543, 3.982, -10.708], [1.912, 6.716, -9.834], [-1.96, 7.048, -9.683], [-3.741, 5.449, -9.837], [-0.157, 5.417, -9.64], [1.948, 8.105, -7.81], [-1.913, 8.292, -7.694], [0.066, 9.59, -7.827], [-0.039, 4.117, -7.678], [-3.84, 5.453, -5.838], [-1.93, 6.865, -5.807], [-0.006, 5.489, -5.767], [1.949, 6.819, -5.821], [1.935, 2.736, -3.869], [0.0, 9.576, -3.869], [1.935, 8.208, -3.869], [0.0, 4.104, -3.869], [-3.869, 5.472, -1.935], [-1.935, 6.84, -1.935], [0.0, 5.472, -1.935], [1.935, 6.84, -1.935], [1.935, 2.736, 0.0], [0.0, 9.576, 0.0], [-1.935, 2.736, 0.0], [0.0, 4.104, 0.0], [-3.869, 5.472, 1.935], [-1.935, 6.84, 1.935], [0.0, 5.472, 1.935], [1.935, 6.84, 1.935], [-1.935, 8.208, 3.869], [0.0, 9.576, 3.869], [-1.935, 2.736, 3.869], [0.0, 4.104, 3.869], [-3.864, 5.469, 5.822], [-1.941, 6.857, 5.818], [-0.004, 5.494, 5.79], [1.942, 6.848, 5.804], [0.01, 4.136, 7.703], [-0.004, 9.558, 7.748], [1.959, 8.232, 7.742], [-1.955, 8.194, 7.813], [-0.039, 5.609, 9.568], [1.976, 6.84, 9.67], [0.042, 10.923, 9.698], [-1.971, 6.905, 9.781], [-1.851, 2.939, 11.44], [0.062, 4.165, 11.382], [-0.041, 9.445, 11.613], [-2.025, 8.247, 12.364], [2.435, 7.1, 13.446], [-2.194, 6.634, 13.028], [-3.504, 5.545, 13.278], [0.329, 4.999, 13.519], [1.55, 3.778, 13.831], [0.942, 6.65, 13.74], [-0.841, 2.056, 14.9], [-0.056, 10.473, 14.962], [-0.648, 4.913, 15.02], [1.31, 3.276, 16.106], [1.398, 8.883, 16.209], [1.459, 5.881, 16.372], [3.211, 6.049, 16.325], [-0.632, 5.955, 16.469], [-2.351, 6.264, 16.497], [-0.326, 7.511, 17.413], [-0.582, 1.994, 17.573], [-0.449, 10.189, 17.628], [-0.566, 4.738, 17.718], [-0.514, 3.299, 19.036], [-0.504, 8.836, 18.959], [1.419, 8.806, 19.042], [1.439, 3.297, 18.92], [1.418, 6.082, 19.0], [-2.498, 6.075, 19.058], [-0.548, 10.147, 20.33], [-0.478, 4.648, 20.353], [-0.501, 1.925, 20.319], [-0.524, 7.39, 20.273], [3.321, 6.027, 21.675], [-0.48, 6.039, 21.666], [1.411, 6.059, 21.66], [-2.439, 6.033, 21.673], [1.443, 3.284, 21.69], [1.399, 8.79, 21.69], [-0.471, 7.408, 23.072], [-0.561, 1.932, 23.041], [-0.556, 10.143, 23.025], [-0.472, 4.676, 23.03], [-0.532, 8.849, 24.42], [-0.51, 3.327, 24.348], [1.409, 3.199, 24.365], [1.427, 8.902, 24.416], [-2.44, 6.064, 24.214], [1.439, 6.138, 24.317]]}}], "notes_on_the_results": {"notes": ["at hole barriers under 0.29 eV the Fermi level is inside r²SCAN's own valence band, whose holes may hold the barrier up", "a negative interface energy may mean that the two crystals gain by reacting, or may come from where a free chemical potential was put in its range. The barrier is that of the arrangements found, and another search could give a different one", "the search could add or remove atoms at the chemical potentials given, as if from a reservoir, and the interface energy includes what that gained; had the two crystals been their only source, with pure elements left over, the same cells would give 3.08 J/m², or less if those elements reacted in turn"]}, "run_times": ["structure search with the learned potential PET-MAD, 4 runs (110 to 213 atoms): 566 to 1,754 s each on 16 vCPUs (AMD EPYC).", "r²SCAN relaxation in our DFT code (110 atoms): 68 s on 16 vCPUs (AMD EPYC).", "r²SCAN single point in our DFT code (110 atoms): 506 s on 16 vCPUs (Intel Xeon)."]}